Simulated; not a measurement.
{"formula": "CsLiHgS2", "space_group": "Cmme", "property": "point defect", "of": {"defect": "S vacancy"}, "method": {"name": "r²SCAN+rVV10 supercell at one k-point, searched from several starting structures in PBEsol, corrected for its size, and set against HSE06's band edges", "program": "VASP 6.6.1, with our DFT code for the band edges and the permittivity, and pydefect 0.10.1 for the correction", "known_error": "Seven anion vacancies' levels were 0.6 eV from measured ones on average; formation energies were 0.5 eV off for Schottky and Frenkel pairs, nearly all in halides, and a like calculation of neutral oxygen vacancies was 0.8 eV off."}, "notes": ["Charges from +2 to −2 were calculated, in a supercell of 50 atoms whose images lie 9.9 Å apart. There, at one mean-value k-point, away from Γ, VASP relaxed twelve defect structures with PBEsol, and then, with r²SCAN+rVV10, the best at each charge that the defect held. A relaxation stops, often at its first step in the second functional, once it is predicted to gain under 4 meV more in the first or 8 meV in the second, and that gain is counted. One that runs out of steps may have up to 50 meV left. The size correction (after Kumagai and Oba) uses a static permittivity of 7.2 to 9.1 by axis.", "The remaining notes are on the crystal's structure and ground state.", "The gap in r²SCAN+rVV10 is typically 20 to 30% too narrow, by our tests.", "With spin–orbit coupling a gap in r²SCAN+rVV10 is usually too narrow, so it needn't be nearer the real one than the gap without."], "caution": "Some of these results are doubtful; see the notes after them.", "values": {"stable_charges": null, "transition_levels": null, "formation_energy_with_fermi_level_at_valence_band_top_eV": null, "formation_energy_with_fermi_level_in_mid_gap_eV": null}, "structure": {"cell": {"a": 6.146, "b": 14.265, "c": 6.137}, "sites": [["Cs", "4g", 0, 0.25, 0.26], ["Li", "4a", 0.25, 0, 0], ["Hg", "4d", 0, 0, 0.5], ["S", "8m", 0, 0.1057, 0.7886]], "relaxed_in": "r²SCAN+rVV10", "starting_structure": "a guess, made by putting other elements into another crystal's structure, and relaxing or resizing it with learned potentials"}, "ground_state": {"method": "r²SCAN+rVV10", "program": "our DFT code", "energy_above_hull_meV_per_atom": 0, "magnetic_order": "none"}, "notes_on_the_results": {"notes": ["The band edges are HSE06's, by our DFT code, 3.5 eV apart. Aligned by the mean electrostatic potential, HSE06's valence-band top lies 0.43 eV below r²SCAN+rVV10's, and its conduction-band bottom 0.18 eV above r²SCAN+rVV10's, whose gap is 2.88 eV with the supercell's settings. These values leave out spin–orbit coupling, which narrows the ground state's gap by 0.20 eV. Unless it is said below, a deep level stays put while those edges move, so its depth changes by that edge's shift.", "The defect's levels aren't settled, since at a charge of −2 the whole cell rearranged. Started from the same rearrangement, the perfect supercell gains nothing that matters in PBEsol, so the rearrangement is the defect's own, and reaches too far for this cell.", "The study goes on without counting those runs of the defect, so none of the numbers below is settled. That leaves no calculated state at a charge of −2, though one there may be stable. It may lie far lower, so any formation energy below may be far too high, and any charge beyond those that were calculated is a guess. As the Fermi level rises through the gap, the defect's charge goes from +2 to +1, then 0, then −1. (+2/+1) lies 0.53 eV above the valence-band top and 2.96 eV below the conduction-band bottom. (+1/0) lies 0.78 eV above the valence-band top and 2.71 eV below the conduction-band bottom. (0/−1) lies 2.76 eV above the valence-band top and 0.73 eV below the conduction-band bottom.", "At a charge of +2, one Hg atom nearby moves 1.1 Å, and then has 3 S at 2.39 to 2.65 Å. At a charge of +1, with one unpaired electron and 77% of the atoms' spin on one S and one Hg, its nearest Hg (at first 2.33 Å away) moves about 0.25 Å inwards, and its 2 nearest Li (at first 2.51 Å away) move about 0.35 Å outwards. At a charge of 0, its nearest Hg (at first 2.33 Å away) moves about 0.75 Å inwards, and its 2 nearest Li (at first 2.51 Å away) move about 0.2 Å outwards. At a charge of −1, with one unpaired electron and 81% of the atoms' spin on three Hg and three S, one Hg atom nearby moves 2.0 Å, into the empty site, and then has 2 Li at 2.87 to 2.95 Å, 2 Hg at 2.88 to 2.94 Å and 2 Cs at 3.76 to 3.91 Å.", "Formation energy, not settled: 0.77 eV with the Fermi level in mid-gap (−0.55 eV at the valence-band top and 0.04 eV at the conduction-band bottom), under the conditions of growth that favour the defect most, with a chemical potential, counted from the element at 0 K, of −0.95 eV for S, in equilibrium with elemental Hg, solid Li₂S from the Materials Project and solid Cs₂HgS₂ (structure by analogy). Under the conditions that favour it least, it costs 0.84 eV more. Where the energy is below zero, the defect would form until it had moved the Fermi level.", "At a charge of +1 the defect can capture an electron from the conduction-band bottom, which frees 2.71 eV. Its luminescence isn't settled, since its levels aren't, so these numbers are only for information. The atoms then move, by 8.1 amu^½ Å in mass-weighted distance, and give 0.62 eV to phonons, so the emission peaks at 2.09 eV. Of that relaxation, 0.19 eV is the correction for the cell's size, mostly for the ions' polarisation beyond it. The motion and its forces are only those within the cell. By the forces that set off that motion, the phonons' mean energy is 27 meV, and so the Huang–Rhys factor is 23. That makes the band 0.31 eV wide at half its height in the cold, and 0.44 eV at 300 K. The two states' parabolas cross 1.7 eV up, which is the classical barrier to capture without light. Any error in HSE06's gap passes into these energies.", "At a charge of −2 at least one starting structure didn't settle, or rearranged the whole cell, and is left out.", "These further numbers aren't settled. A state at a charge of −2 isn't counted, since the whole cell rearranged. If it is counted, then by r²SCAN+rVV10's own states, at +2, +1, 0, −1 and −2, (0/−2) lies 0.98 eV below the conduction-band bottom.", "At a charge of −1 it has in effect become Hg on S's site beside a vacancy of Hg. No barrier to that change was calculated, so a plain vacancy may persist, with other levels. Only the nearest neighbours are listed, so longer bonds may be left out.", "The remaining notes are on the crystal's structure and ground state.", "Learned potentials relaxed some other structures of this formula and put them higher, and DFT didn't calculate them, so one may still be lower."]}, "run_times": {"this_property": ["Our DFT code, r²SCAN single point, 2 runs (10 atoms): 8 s (36 k-points) and 15 s (144 k-points) on 4 vCPUs (Intel Xeon).", "Our DFT code, r²SCAN single point with band energies, 4 runs (10 atoms): from 5 s (90 k-points, bands at 4 k-points) to 22 s (36 k-points, bands at 64 k-points) on 4 vCPUs, summing to 54 s.", "Our DFT code, HSE06 single point with band energies (10 atoms, 36 k-points, bands at 4 k-points): 46 s on 16 vCPUs (AMD EPYC).", "Our DFT code, r²SCAN DFPT Γ-point phonons, permittivity and Born charges with their ground state (10 atoms, 36 k-points, further k-points of its own for the field's response): 15 s on 16 vCPUs (AMD EPYC).", "pydefect, finite-size charge corrections, 14 runs: 2 to 4 s each on 4 vCPUs, summing to 37 s.", "Its runs, timed or not, include those on the perfect crystal, and any on an element, but not those behind its hull of competing phases."]}}